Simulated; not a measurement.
{"formula": "SrSnN2", "space_group": "I-42d", "property": "band gap under pressure", "method": {"name": "r²SCAN, from cells of slightly less and more volume with the shape and atoms relaxed, at 0 K", "program": "dft", "known_error": "In our tests of r²SCAN on nine mostly stiff crystals without moments, the gap's dE/d ln V was on average 1.0 eV from the measured one and its dE/dP 7 meV per GPa, though a soft crystal's error per GPa can be many times that."}, "notes": ["The slopes leave out spin–orbit coupling, which can change them.", "The remaining notes are on the crystal's structure and ground state.", "The gap in r²SCAN is typically 20 to 30% too narrow, by our tests."], "caution": "Some of these results are doubtful; see the notes after them.", "values": {"gap_slope_with_pressure_meV_per_GPa": 20.6, "gap_slope_with_log_volume_eV": -1.6, "least_direct_gap_slope_with_log_volume_eV": -1.6, "hydrostatic_bulk_modulus_GPa": 78.1}, "structure": {"cell": {"a": 5.926, "c": 7.742}, "sites": [["Sr", "4a", 0, 0, 0], ["Sn", "4b", 0, 0, 0.5], ["N", "8d", 0.3167, 0.25, 0.125]], "relaxed_in": "r²SCAN", "starting_structure": "a calculated one from the Alexandria database"}, "ground_state": {"method": "r²SCAN", "program": "dft", "energy_above_hull_meV_per_atom": 0, "band_gap_eV": 1.59, "band_gap_with_spin_orbit_eV": 1.59, "magnetic_order": "none"}, "notes_on_the_results": {"notes": ["With 2% less and more volume (steps of 0.02 in ln V), and the shape and atoms relaxed, the pressure changes by +1.63 and −1.49 GPa, which is a bulk modulus of 78.1 GPa. Each 1% of volume changes a by 0.04% and c by 0.91%.", "The r²SCAN gap changes by +31 meV when squeezed and by −33 meV when stretched, so dE/d ln V is −1.60 eV and dE/dP is 20.6 meV per GPa.", "The gap stays direct, so the least direct gap has nearly the same slope.", "In this method a strain lowers the structure's energy, so it is mechanically unstable, and these results are for it with its symmetry kept."]}, "run_times": {"this_property": ["r²SCAN relaxation in a fixed cell, 5 runs (8 atoms, 7×7×7 k-mesh): from 12 s (1 step) to 30 s (3 steps) on 4 vCPUs (AMD EPYC), summing to 91 s.", "r²SCAN single point with band energies, 3 runs (8 atoms, 75 k-points, bands at 37 k-points): 12 s each on 4 vCPUs (AMD EPYC), summing to 36 s.", "Together these used 8.5 vCPU-minutes."]}}